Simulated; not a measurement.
{"material": "amorphous Bi₄₃Pb₃₇Ba₂₀ oxide", "nominal_atomic_percent": {"Ba": 9.03, "Bi": 19.41, "O": 54.85, "Pb": 16.7}, "how_its_cells_were_made": "The learned potential PET-MAD-S 1.6 cooled 6 melts of about 101 atoms (starting temperature 4100 to 4500 K) at 91 to 98 K/ps, with its pressure corrected to DFT's, to 45% of their starting temperature, and then to 300 K in a few ps. VASP, in r²SCAN+rVV10 without spin, then relaxed each glass's atoms and volume at 0 K. Springs kept the hot anions from pairing. So fast a quench leaves more disorder than a real glass has, and the composition may really crystallise or unmix.", "cells": 5, "density": {"method": "The volume that VASP's r²SCAN+rVV10 gave after the learned potential's quench.", "known_error": "It was 4% from the measured density (root mean square) in 45 oxide glasses and dense films.", "g_per_cm3": 7.46}, "thermal_conductivity": {"method": "Calculated by the harmonic theory of Allen and Feldman, in r²SCAN+rVV10 without spin, by our plane-wave PAW DFT code. That relaxed each cell's atoms again at its volume, to 0.003 eV/Å, and found its force constants by perturbation theory, at 500 eV and Γ. They were interpolated to 4×4×4 wavevectors, with the long-ranged forces of the Born charges. A mode's diffusivity sums its couplings to the others by the heat flux, and we gave that sum's delta function a Gaussian's standard deviation of 0.57 to 0.65 meV, which is four spacings of the lower half of the modes. The modes have Bose–Einstein statistics, and the structure is frozen at every temperature. Anharmonicity, the long free paths of sound waves, any electrons' heat and a film's interfaces are left out.", "known_error": "It usually reads low, and it failed its check on films. For about 55 bulk oxide glasses at room temperature, it gave a median 0.8 of the measured value, and 0.65 to 1.1 for eight in ten. About a quarter of those were measured as diffusivities, which we multiplied by our own heat capacities. For 19 oxide and nitride films the median was 0.8 too, but that range was 0.5 to 1.6, and it predicted the changes between one laboratory's films no better than assuming none. In–Zn and In–Ga–Zn oxides read 0.45 to 0.75, and no oxide of Hf or Zr could be checked. Other temperatures are nearly unchecked, and the cold values can be much lower still, as Si₃N₄'s was at 100 K.", "numerical_tests": "In tests on three to fourteen oxide cells each, other k-points, a higher cutoff or HSE06 moved the value at 300 K by under 2%. Twice the atoms moved Al₂O₃'s by 2%, and SiO₂'s by −1 ± 8%. VASP's force constants, with our own sum, agreed within 3% in two cells.", "cautions": ["Some of these results are doubtful; see the notes after them."], "at_300_k_w_per_m_k": 0.341, "its_standard_error_over_the_cells": 0.002, "by_cell_at_300_k_w_per_m_k": {"1": 0.349, "2": 0.34, "3": 0.337, "4": 0.338, "5": 0.341}, "thermal_diffusivity_at_300_k_mm2_per_s": 0.203, "by_temperature_w_per_m_k": {"100 K": 0.211, "150 K": 0.264, "200 K": 0.3, "250 K": 0.325, "300 K": 0.341, "400 K": 0.36, "500 K": 0.371, "600 K": 0.377}, "notes_on_the_results": {"cautions": ["In cells 3 and 4, some interpolated modes away from Γ are imaginary, and are left out."]}}, "minimum_thermal_conductivity": {"method": "Cahill and Pohl's formula, for comparison, with the speeds of sound from Voigt's averages of VASP's r²SCAN+rVV10 elastic constants. For those a learned potential proposed how the ions follow a strain.", "known_error": "For about 75 oxides and nitrides, the value at 300 K was a median 1.0 times the measured one, and 0.7 to 1.6 for eight in ten. Such cells' Young's moduli average about a fifth under the measured ones, so the speeds are probably a tenth low.", "longitudinal_and_transverse_speeds_km_per_s": [2.27, 1.25], "at_300_k_w_per_m_k": 0.34, "at_high_temperature_w_per_m_k": 0.34}, "thermodynamics": {"method": "Our harmonic sums over the same r²SCAN+rVV10 modes of our DFT code, at constant volume.", "known_error": "They weren't checked against measurements. They leave out anharmonicity, expansion, the glass transition and the configurational entropy.", "heat_capacity_j_per_g_k": {"100 K": 0.137, "150 K": 0.173, "200 K": 0.197, "250 K": 0.214, "300 K": 0.225, "400 K": 0.238, "500 K": 0.245, "600 K": 0.249}, "vibrational_entropy_at_300_k_j_per_k_and_mole_of_atoms": 32.9, "zero_point_energy_mev_per_atom": 43.5}, "vibrations": {"method": "Our sums over the same harmonic r²SCAN+rVV10 modes and Allen–Feldman diffusivities of our DFT code, with the cells pooled. A participation ratio is 1 where all atoms share a mode's energy equally.", "known_error": "They weren't checked against measurements. In four cells of various glasses, VASP's wavenumbers agreed within about 5 cm⁻¹ (root mean square). So small a cell describes the lowest band poorly, and overstates a localised mode's participation ratio.", "columns": ["per cent of the modes", "their mean diffusivity in mm²/s", "per cent of the conductivity at 300 K", "their mean participation ratio at Γ", "per cent of the infrared intensity at Γ, by the Born charges of every cell"], "by_wavenumber_per_cm": {"0 to 50": [11.8, 0.304, 20.4, 0.28, 0.6], "50 to 100": [19.4, 0.198, 21.5, 0.3, 2.0], "100 to 150": [14.1, 0.14, 10.8, 0.29, 4.2], "150 to 200": [7.4, 0.136, 5.3, 0.24, 7.0], "200 to 250": [7.2, 0.209, 7.7, 0.2, 12.4], "250 to 300": [6.2, 0.217, 6.6, 0.2, 11.1], "300 to 350": [6.8, 0.223, 7.1, 0.2, 12.4], "350 to 400": [5.9, 0.212, 5.5, 0.19, 9.7], "400 to 450": [5.1, 0.196, 4.1, 0.17, 10.3], "450 to 500": [5.1, 0.226, 4.3, 0.18, 13.8], "500 to 550": [4.5, 0.239, 3.6, 0.17, 8.6], "550 to 600": [3.9, 0.192, 2.3, 0.13, 4.7], "600 to 650": [2.4, 0.107, 0.7, 0.08, 2.8], "650 to 700": [0.2, 0.025, 0.0, 0.03, 0.3]}}, "dielectric_response": {"method": "Perturbation theory in r²SCAN+rVV10 by our DFT code, on a shifted 2×2×2 mesh, with the ions' part from the harmonic modes at Γ. One soft mode can dominate that part in a cell, so these are medians over every cell.", "known_error": "These weren't themselves checked against measurements. In 356 oxide cells both constants were a median 2% above those of a method in VASP, whose static constant erred by about 25% against measured oxides. That one was 1.6 to 1.8 times too high for five of nine films with much La or Zr, and only 0.4 to 0.6 of the four highest measured constants, those of Nb₂O₅, SrTa₂O₆, LaLuO₃ and a bismuth borate.", "electronic_dielectric_constant": 4.66, "static_dielectric_constant": 18.6, "mean_born_charges_e": {"Ba": 2.78, "Bi": 3.38, "O": -2.43, "Pb": 2.55}}, "notes_on_the_results": {"remarks": ["One melt gave no relaxation. The relaxation stalled."]}, "run_times": ["r²SCAN+rVV10 relaxation, perturbation theory with a field and Allen–Feldman sums in our DFT code, 5 runs (95 to 102 atoms): 1,896 to 2,494 s each on 16 vCPUs (AMD EPYC)."]}